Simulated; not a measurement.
{"formula": "Ca3F7", "space_group": "C2/m", "property": "lattice thermal conductivity", "of": {"temperature_K": 600}, "method": {"name": "the phonons' Boltzmann equation with three-phonon, four-phonon and isotope scattering but none by spins, and wave-like tunnelling between branches, on forces from r²SCAN", "program": "The DFT code, phono3py 4.13 and FourPhonon 1.3, with our own scripts for the force constants", "known_error": "In our tests near 300 K, some in PBEsol, crystals that were too anharmonic for this method or had imaginary modes came out at 0.3 to 4 times the measured value."}, "notes": ["The forces are those of the ferromagnetic state that was calculated, at 0 K. Heat that the spins carry is left out, and so is their scattering of phonons. That scattering would lower the lattice's part, above all where the spins are disordered. In our test at 300 K, MnF₂, MnO and MnTe, and NiO and Fe₂O₃ with a U, came out at 0.7 to 1.4 times their measured conductivities, but Cr₂O₃ at 3.4 times.", "An element's sites are numbered in the order in which the structure lists them.", "Wavevectors q are in the reciprocal axes of the conventional cell.", "The remaining notes are on the crystal's structure and ground state.", "Where the moments lie on non-metals, the gap in r²SCAN can be far narrower than a hybrid functional's.", "r²SCAN can choose the wrong magnetic order, or give one to a crystal that really has none."], "caution": "Some of these results are doubtful; see the notes after them.", "values": {"conductivity_W_per_m_K": null}, "structure": {"cell": {"a": 6.686, "b": 3.834, "c": 9.963, "beta": 94.35}, "sites": [["Ca", "2a", 0, 0, 0], ["Ca", "4i", 0.3668, 0, 0.3184], ["F", "2c", 0, 0, 0.5], ["F", "4i", 0.0279, 0, 0.234], ["F", "4i", 0.2883, 0, 0.6073], ["F", "4i", 0.3423, 0, 0.081]], "relaxed_in": "r²SCAN", "starting_structure": "a calculated one from the Alexandria database"}, "ground_state": {"method": "r²SCAN", "program": "dft", "energy_above_hull_meV_per_atom": 70, "magnetic_order": "ferromagnetic", "kind_of_order_is_decided_in_this_method": false}, "notes_on_the_results": {"notes": ["Those differ slightly, which adds to the error of any difference between the runs, and can by itself fail a check.", "The conductivity isn't settled, since in displacements as large as thermal motion's at 600 K the cubic forces are 34.0% of the harmonic ones, and we trust force constants of the lattice at rest only up to 30%. The fitted force constants give no imaginary phonon.", "Its phonons' widths are on average 27.7% of their frequencies, counting none as over 100%, where we trust this perturbation theory only up to 8%. Without four-phonon scattering, whose calculated rates are unsure once they are so high, the mean width would be 16.1%. The solution itself came to 1.40 W/(m K), as a mean over directions. That and the figures below may be far off, and count as no values. In our tests, crystals that were too anharmonic mostly came out at 0.4 to 0.9 times their measured conductivities, but CuI at 4 times. The force constants were fitted to the forces in 142 randomly displaced supercells, with Born charges found by perturbation theory with PBEsol, on the crystal as relaxed in that.", "By direction, the solution came to 1.59 W/(m K) along a, 1.38 along b and 1.21 along c, and its principal values are 1.18, 1.38 and 1.64. The lowest lies 15° from c.", "The heat capacity is 3.15 MJ/(m³ K). In displacements as large as classical thermal motion's, the cubic forces are 34% of the harmonic ones. The strongest bonds set that figure, which says little of a loosely held atom. Over all the modes, most of which carry little heat, the phonons' widths are on average 27.7% of their frequencies, and would be 16.1% without four-phonon scattering. Four-phonon collisions make 28% of the scattering of those that carry the heat.", "Half of the heat is carried by phonons below 72 cm⁻¹, and nine tenths below 251, in a spectrum that reaches 463. Half is carried by free paths of over 2.0 nm, in modes that hold 1.0% of the heat capacity. Half is carried by phonons that are faster than 3.1 km/s, and half by those that live longer than 0.61 ps. These medians follow whichever modes still carry the heat, so more scattering can raise them.", "By frequency, in steps of 50 cm⁻¹ from zero, the shares of the heat are 32, 30, 13, 9, 7 and 5%, with 5% above 300. By branch, counted from the lowest at each wavevector, the first 6 carry 17, 23, 19, 7, 5 and 3%, and the other 24 together 26%.", "These are the 8 modes with the largest shares of the heat on this mesh of 910 wavevectors, each with its number of equivalent wavevectors, its frequency, speed and lifetime, and their joint share: branch 3 at q = (0, 1/13, 0), ×2, 43 cm⁻¹, 6.3 km/s, 2.7 ps, 2.8%; branch 2 at q = (1/7, 0, 0), ×2, 25 cm⁻¹, 3.5 km/s, 6.8 ps, 2.2%; branch 2 at q = (0, 1/13, 0), ×2, 26 cm⁻¹, 3.8 km/s, 5.9 ps, 2.2%; branch 1 at q = (1/7, 1/13, 0), ×4, 31 cm⁻¹, 3.1 km/s, 4.3 ps, 1.9%; branch 3 at q = (1/7, 1/13, 0), ×4, 63 cm⁻¹, 6.0 km/s, 1.2 ps, 1.9%; branch 3 at q = (1/7, 0, 0), ×2, 46 cm⁻¹, 6.4 km/s, 1.6 ps, 1.8%; branch 3 at q = (0, 0, 1/5), ×2, 34 cm⁻¹, 5.6 km/s, 2.2 ps, 1.8%; branch 3 at q = (0, 1/13, 1/5), ×4, 56 cm⁻¹, 5.4 km/s, 1.3 ps, 1.7%. The modes nearest Γ also stand for the longer waves that the mesh misses, so their shares, and those of the lowest frequencies, depend on the mesh. The four-phonon rates are sampled at random, so the lifetime and share of a mode that is scattered mostly that way can be far off.", "It would be 19% higher without four-phonon scattering, the same with one isotope of each element, and the same by relaxation times, which treat every collision as resisting the flow. Tunnelling between modes gives 64% of it, or 0.89 W/(m K), which is left out of the shares of the heat above. Our own correction for the longest sound waves, which phono3py's mesh samples poorly, gives 5% of the conductivity. In grains of 100 nm, whose walls scatter every phonon, it is 1.37 W/(m K), or 98% as much. That includes 0.89 W/(m K) of tunnelling, which was calculated again with the walls' scattering added to the modes' widths. Of the heat in those grains, tunnelling aside, half is carried below 77 cm⁻¹ and nine tenths below 255, and the lowest three branches carry 57%. With tunnelling, the conductivity within such a grain is 1.56 W/(m K) along a, 1.35 along b and 1.19 along c. Tunnelling isn't calculated again for the mean values without four-phonon scattering and with one isotope of each element, but is held at 0.89 W/(m K).", "By the fitted force constants, the lowest optical mode at Γ is 98 cm⁻¹, with 60% of its kinetic energy on Ca (60% on Ca2) and 40% on F (24% on F3 and 14% on F2); and the lowest mode of the waves that double the cell, at q = (0, 0, 1/2), is 45 cm⁻¹, with 53% of its kinetic energy on Ca (33% on Ca2 and 20% on Ca1) and 47% on F (18% on F4 and 15% on F3). A mode can be low because its atoms are heavy, so these shares needn't show which atom is held most loosely.", "At 600 K its phonons are strongly damped. Heat then also shifts their frequencies, which is left out, and can change the value by a third or more.", "A separate calculation of its harmonic spectrum, by frozen waves, found no imaginary mode at its own wavevectors.", "The remaining notes are on the crystal's structure and ground state.", "The magnetic order is undecided, since the lowest states are too close to rank with confidence."]}, "run_times": {"this_property": ["Drawing of randomly displaced supercells: 2 s on 4 vCPUs (AMD EPYC).", "r²SCAN single point, 145 runs (spin-polarised): from 6 s (30 atoms, 18 k-points) to 70 s (50 atoms, 36 k-points) on 16 vCPUs, summing to 38 min.", "r²SCAN single point (50 atoms, 12 k-points, spin-polarised): 61 s on 16 vCPUs (AMD EPYC).", "PBEsol single point, 2 runs (10 atoms, spin-polarised): 8 s (72 k-points) and 13 s (300 k-points) on 4 vCPUs (AMD EPYC).", "PBEsol relaxation (10 atoms, 72 k-points, spin-polarised, 7 steps): 8 s on 4 vCPUs (AMD EPYC).", "PBEsol single point with band energies, 2 runs (10 atoms, 300 k-points, spin-polarised): 6 s (bands at 51 k-points) and 12 s (bands at 146 k-points) on 16 vCPUs.", "PBEsol DFPT permittivity and Born charges with their ground state (10 atoms, 192 k-points, further k-points of its own for the field's response, spin-polarised): 23 s on 16 vCPUs (AMD EPYC).", "phono3py and FourPhonon, phonon Boltzmann transport with three-phonon scattering and randomly sampled four-phonon processes, after a fit of force constants to given forces (10 atoms, 910 three-phonon q-points): 5.0 min on 16 vCPUs (AMD EPYC).", "Together these used 12 vCPU-hours."]}}